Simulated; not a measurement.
{"formula": "Ba2AgInO4", "space_group": "P4/mmm", "property": "large polarons", "method": {"name": "r²SCAN, by Fröhlich's model and Feynman's solution of it, from the band masses, the Born charges and the vibrations at Γ", "program": "dft", "known_error": "In our tests on six simple semiconductors and halides, the electrons' coupling lay within 20% of the value that follows from measurements in five (listed by Devreese, arXiv:cond-mat/0004497) and was half of it in CuCl (whose measured phonon we took from memory), and holes, edges of d or f bands and compounds of Pb, Bi or Po weren't tested."}, "notes": ["Spin–orbit coupling is left out. Where an edge is made of the levels of In, other than s levels, it can change that carrier's mass severalfold, and the other values change with the mass.", "Masses are in electron masses, at the polar phonons' energy from each band edge, and α is the Fröhlich coupling. The model leaves out short-range forces, which can trap a carrier whatever its α.", "The remaining notes are on the crystal's structure and ground state.", "r²SCAN puts Cu's and Ag's filled d levels too high, so such a compound's gap is typically 0.8 to 1.5 eV too narrow, and can close."], "structure": {"cell": {"a": 4.161, "c": 8.592}, "sites": [["Ag", "1a", 0, 0, 0], ["Ba", "2h", 0.5, 0.5, 0.2795], ["In", "1b", 0, 0, 0.5], ["O", "2e", 0, 0.5, 0.5], ["O", "2g", 0, 0, 0.2347]], "relaxed_in": "r²SCAN", "starting_structure": "a calculated one, made by putting other elements into a structure from the Materials Project or the Crystallography Open Database and relaxing it with the learned potential PET-OMat"}, "values": {"electron_frohlich_coupling": 1.95, "electron_polaron_binding_meV": 77, "electron_polaron_mass_m_e": 0.48, "hole_frohlich_coupling": null, "hole_polaron_binding_meV": null, "hole_polaron_mass_m_e": null, "mean_longitudinal_polar_phonon_meV": 39}, "ground_state": {"method": "r²SCAN", "program": "dft", "energy_above_hull_meV_per_atom": 14, "magnetic_order": "none"}, "notes_on_the_results": {"notes": ["ε∞ is 4.45 and ε₀ is 19.6, and 1/ε∞ − 1/ε₀, as a mean over directions, is 0.172. The longitudinal polar modes that screen most lie between 18 and 84 meV. One mean stands for them only roughly.", "Electrons, at Γ: the conductivity mass is 0.33, and α uses ⟨√m⟩² = 0.33. Summed over the polar modes, α is 1.95, and with a mean phonon of 39 meV the length √(ħ/2mω) is 17.2 Å. The polaron is bound by 77.4 meV, and its mass is 0.48.", "Holes, at A: by our interpolation, one of their bands is flat, or curves the other way, in some direction, so no mass is given, and the model isn't applied.", "Each band within 0.12 eV of an edge is calculated out to 0.4 Å⁻¹ from it, and interpolated smoothly between the calculated directions. The conductivity mass is from the carriers' mean squared speed in those bands, by Boltzmann's weights. Their kT is set to two fifths of the phonons' energy, so that a parabolic band's current would be carried at that energy.", "For the coupling and the range of masses, a band is taken as a parabola in each direction, which understates α and the polaron's mass where it flattens further out. Where it doesn't reach the phonons' energy, the parabola is fitted where it comes nearest to that, and is rough. In the coupling, a split-off band counts by its Boltzmann factor at 300 K, or is left out if it's over 0.04 eV away and flat in some direction. A polaron's mass is the conductivity mass times the factor that Feynman's whole solution gives for the ellipsoid that best fits its band."]}, "run_times": {"this_property": ["r²SCAN DFPT Γ-point phonons, permittivity and Born charges with their ground state (8 atoms, 100 k-points, further k-points of its own for the field's response): 97 s on 4 vCPUs (Intel Xeon Platinum 8259CL).", "r²SCAN single point with band energies, 2 runs (8 atoms, 64 k-points, bands at 49 k-points): 9 to 10 s each on 4 vCPUs (AMD EPYC).", "r²SCAN single point with band energies (8 atoms, 64 k-points, bands at 169 k-points): 22 s on 4 vCPUs (Intel Xeon).", "Together these used 9.2 vCPU-minutes."]}}